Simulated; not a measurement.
{"formula": "Pd2AuSn4", "space_group": "R-3m", "property": "orbital make-up of the electronic states", "method": {"name": "r²SCAN, with Löwdin's projections of the states", "program": "our DFT code", "known_error": "In our tests on 61 crystals, our DFT code and VASP agreed within 0.05 eV on a centre and 1 point on a share nine times in ten, but another choice of orbitals often changes a share by 10 to 60% of itself, and typically moves a centre by 0.1 eV, or by 0.3 for an early metal's d and 0.7 for a metal's p."}, "notes": ["Our DFT code projects the states on free atoms' orbitals, made orthogonal by Löwdin's method, and our own script averages over energy, so counts and shares are approximate.", "A shell's centre is the mean energy of the middle 80% of its filled states, over all its element's atoms, and its marks are the means around their 10% and 90% points. Its count includes its share of the bonds, so a formally empty shell has one too.", "Energies are from the Fermi level, and states are counted down to −12 eV, or −17 for Sn 5s and Sn 5p. A shell may have gaps between its marks, so its centre is a mean and needn't be a level. Weight in a distant band can pull a mark far out, and the centre too.", "Densities of states are of both spins, and are converged to about 5%, except beside narrow peaks and in dips. Those at the Fermi level are averaged over about 0.1 eV, so beside a steep edge they take in its tail.", "The rest of the states lies in shells that aren't named, such as most elements' outer s, or in no orbital, as between the atoms. Most metals' empty p shells aren't projected on, so their neighbours' counts and shares take in part of that weight.", "These states are calculated without spin–orbit coupling, which would split Au 5d and Sn 5p."], "structure": {"cell": {"a": 4.364, "c": 27.99}, "sites": [["Pd", "6c", 0, 0, 0.0994], ["Au", "3a", 0, 0, 0], ["Sn", "6c", 0, 0, 0.1993], ["Sn", "6c", 0, 0, 0.3848]], "relaxed_in": "r²SCAN", "starting_structure": "a calculated one from the Alexandria database"}, "values": {"filled_shells": {"Pd 4d": {"electrons_per_atom": 9.3, "centre_eV": -3.71, "lower_mark_eV": -5.5, "upper_mark_eV": -2.2}, "Au 5d": {"electrons_per_atom": 9.6, "centre_eV": -5.02, "lower_mark_eV": -6.1, "upper_mark_eV": -3.4}, "Sn 5s": {"electrons_per_atom": 1.5, "centre_eV": -7.28, "lower_mark_eV": -9.8, "upper_mark_eV": -1.7}, "Sn 5p": {"electrons_per_atom": 2.5, "centre_eV": -3.44, "lower_mark_eV": -7.4, "upper_mark_eV": -0.7}}, "states_at_the_fermi_level_per_eV_per_atom": 0.34, "mean_states_per_eV_per_atom_in_ranges_from_the_fermi_level": {"−1.5 to 0 eV": 0.4, "−0.3 to 0 eV": 0.34, "0 to 0.3 eV": 0.35, "0 to 1.5 eV": 0.37}, "shares_at_the_fermi_level_percent": {"Sn 5p": 59, "Pd 4d": 16, "Sn 5s": 13, "Au 5d": 5, "the rest": 7}, "states_at_the_fermi_level_per_eV_per_atom_of_its_element": {"Pd 4d": 0.19, "Au 5d": 0.11, "Sn 5s": 0.079, "Sn 5p": 0.35}}, "ground_state": {"method": "r²SCAN", "program": "our DFT code", "energy_above_hull_meV_per_atom": 0, "magnetic_order": "none"}, "notes_on_the_results": {"notes": ["Within 1.5 eV of the Fermi level the density of states, per eV and atom and averaged over about 0.1 eV, is highest (0.47) at the lower end of that range. Within 1.5 eV of the Fermi level it is lowest (0.31) at the upper end of that range."]}, "run_times": {"this_property": ["Our DFT code, r²SCAN single point with density of states (7 atoms, 10×10×10 k-mesh, 18×18×18 k-mesh for the density of states): 37 s on 16 vCPUs (AMD EPYC)."]}}